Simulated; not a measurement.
{"formula": "In4SbAs3", "space_group": "P-43m", "property": "a calculation that gave no result", "of": {"calculation": "the Boltzmann equation for a metal", "settings": {"spin-orbit": false, "functional": "r2SCAN"}}, "method": {"name": "An attempt at harmonic phonons and their coupling to the electrons by linear response in r²SCAN, without spin–orbit coupling, and then at the Boltzmann equation", "program": "dft"}, "caution": "The crystal's structure or ground state is in some doubt; see the notes after the results.", "structure": {"cell": {"a": 6.195}, "sites": [["In", "4e", 0.2582, 0.2582, 0.2582], ["Sb", "1a", 0, 0, 0], ["As", "3c", 0, 0.5, 0.5]], "relaxed_in": "r²SCAN+rVV10", "starting_structure": "an ordered model of a disordered alloy, made by putting other elements into a structure from the Materials Project or the Crystallography Open Database and relaxing it with the learned potential PET-OMat"}, "ground_state": {"method": "r²SCAN+rVV10", "program": "dft", "energy_above_hull_meV_per_atom": 18, "magnetic_order": "none"}, "notes_on_the_results": {"notes": ["No value is given. The calculation couldn't be completed. There were 2 runs, in which the phonons' mesh, the k-points and the Fermi surface's mesh stood for supercells of the following widths. At 12, 37 and 87 Å, the run couldn't be completed. The run at 19, 37 and 100 Å was the last, and gave no result either. For the linear response, the crystal was first relaxed again in r²SCAN, where its volume is 1.4% larger. The second relaxation and the linear response have no dispersion forces.", "The remaining notes are on the crystal's structure and ground state.", "The ground state's bands, in r²SCAN+rVV10, touch or overlap only slightly, and that functional can close a real gap."]}, "run_times": {"this_calculation": ["r²SCAN single point, 2 runs (8 atoms): 6 s (54 k-points) and 11 s (500 k-points) on 4 vCPUs (AMD EPYC).", "r²SCAN relaxation (8 atoms, 256 k-points, 5 steps): 30 s on 4 vCPUs (Intel Xeon).", "r²SCAN DFPT electron–phonon coupling with its ground state, Boltzmann resistivity and Eliashberg equations, stopped by an error (8 atoms, 6×6×6 k-mesh, 2×2×2 q-mesh): 33 min on 16 vCPUs (AMD EPYC).", "r²SCAN DFPT electron–phonon coupling with its ground state, Boltzmann resistivity and Eliashberg equations, stopped by an error (8 atoms, 6×6×6 k-mesh, 3×3×3 q-mesh): 50 min on 60 vCPUs (Intel Xeon).", "Together these used 59 vCPU-hours."]}}